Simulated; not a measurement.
{"formula": "Tb2Co(SO4)2(TeO3)2", "space_group": "P-1", "property": "effective masses", "method": {"name": "r²SCAN+U without spin–orbit coupling or phonons, as the bare bands' conductivity masses, averaged over each edge's carriers at 300 K", "program": "Our DFT code and BoltzTraP2 26.3.1"}, "notes": ["A carrier's mass is the harmonic mean over directions.", "The distance to the next band is the least at one k-point, among the states within 0.1 eV of the edge.", "A density-of-states mass is that of one band with both spins which would hold as many carriers.", "Real 4f levels, which are left out, can lie within the gap, and then take the place of a band edge.", "The moments are held in their order, which a real crystal may have lost at 300 K. Another order, even of nearly the same energy, can halve or double a heavy mass.", "Values are capped at 50 mₑ. A heavier mass is only rough, and the interpolation's noise can make it far too light.", "These masses can depend strongly on the U, and with the same U two codes differed by a quarter in one of our tests. Real carriers in such a crystal may hop as small polarons, which are left out.", "Coordinates of k are in the reciprocal axes of the conventional cell.", "The remaining notes are on the crystal's structure and ground state.", "Tb is calculated as trivalent, with its 4f electrons held in the core, so their moment and levels are left out. Its PAW file is pslibrary's, regenerated with an added f projector that was set by agreement with VASP.", "Tb's filled 4f level can really lie above the anions' bands, and narrow the gap greatly.", "VASP's runs for spin–orbit coupling didn't start from the ground state's filling of the orbitals, and with a U they may have ended in others.", "In our tests on oxides, the gap in r²SCAN with a U missed measured ones by 0.5 eV on average, and was about as often too wide as too narrow.", "The ground state's values with spin–orbit coupling are our DFT code's without it, plus the changes that VASP finds in r²SCAN+U, since our DFT code can't add it with our PAW files that hold 4f electrons in the core.", "r²SCAN+U can choose the wrong magnetic order, or give one to a crystal that really has none."], "caution": "Some of these results are doubtful; see the notes after them.", "structure": {"cell": {"a": 5.269, "b": 7.822, "c": 8.103, "alpha": 64.55, "beta": 72.84, "gamma": 85.87}, "sites": [["Tb", "2i", 0.0797, 0.251, 0.5181], ["Co", "1a", 0, 0, 0], ["Te", "2i", 0.4846, 0.727, 0.161], ["S", "2i", 0.2336, 0.7542, 0.7496], ["O", "2i", 0.0962, 0.593, 0.7558], ["O", "2i", 0.1288, 0.7745, 0.9292], ["O", "2i", 0.1785, 0.924, 0.5868], ["O", "2i", 0.2511, 0.5608, 0.3955], ["O", "2i", 0.2524, 0.9222, 0.1687], ["O", "2i", 0.2764, 0.1938, 0.7498], ["O", "2i", 0.4784, 0.2694, 0.2858]], "relaxed_in": "r²SCAN+U (U = 2.3 eV on Co)", "starting_structure": "a calculated one from the Materials Project"}, "values": {"electron_mass_mₑ": 42, "electron_masses_by_direction_mₑ": {"along a": 20, "at 6° from b": "over 50", "at 5° from the normal to the ab plane": "over 50"}, "electron_density_of_states_mass_mₑ": 11, "effective_density_of_conduction_states_at_300_K_per_cm3": 9.3e+20, "conduction_bottom_at": "Γ", "distance_to_the_next_conduction_band_of_its_spin_eV": 0.32, "distance_to_the_conduction_bottom_of_the_other_spin_eV": 0.37, "hole_mass_mₑ": 12, "hole_masses_by_direction_mₑ": {"at 6° from a": 6.5, "at 17° from [11−1]": 14, "at 13° from [1−1−1]": "over 50"}, "hole_density_of_states_mass_mₑ": 7.1, "effective_density_of_valence_states_at_300_K_per_cm3": 4.7e+20, "valence_top_at": "zone-boundary point k = (0.5, 0, 0.5)", "distance_to_the_next_valence_band_of_its_spin_eV": 0.07, "distance_to_the_valence_top_of_the_other_spin_eV": 0.05}, "ground_state": {"method": "r²SCAN+U", "program": "our DFT code", "energy_above_hull_meV_per_atom": 0, "magnetic_order_without_4f_moments": "ferromagnetic", "kind_of_order_is_decided_in_this_method": false}, "notes_on_the_results": {"notes": ["Electrons, whose edge lies at Γ: 19.9 mₑ along a, 64 at 6° from b and 200 at 5° from the normal to the ab plane, with a harmonic mean of 42.4. Their density-of-states mass, that of one band with both spins which would hold as many carriers as all their valleys do, is 11.1 mₑ. At the edge's own wavevector, the next band of its spin lies 0.57 eV higher. Among the states within 0.1 eV of the edge, that vertical distance falls to about 0.32 eV. The other spin's edge lies about 0.37 eV higher.", "Holes, whose edge lies at the zone-boundary point k = (0.5, 0, 0.5): 6.48 mₑ at 6° from a, 13.5 at 17° from [11−1] and 77 at 13° from [1−1−1], with a harmonic mean of 12.4. Their density-of-states mass, that of one band with both spins which would hold as many carriers as all their valleys do, is 7.10 mₑ. At the edge's own wavevector, the next band of its spin lies 0.25 eV lower. Among the states within 0.1 eV of the edge, that vertical distance falls to about 0.07 eV. The other spin's edge lies about 0.05 eV lower.", "The remaining notes are on the crystal's structure and ground state.", "The magnetic order is undecided, since the lowest states are too close to rank with confidence.", "The gap depends on the order: in r²SCAN+U and on the same k-points, another state, with opposed spins and no net moment, has a gap that is 0.06 eV wider."], "on_the_method": {"known_error": "We have no test on magnets or on bands as narrow as its electrons' and holes', whose masses depend strongly on the functional and the U, and whose real carriers often hop as small polarons."}}, "run_times": {"this_property": ["Our DFT code, r²SCAN+U single point with band energies, 5 runs (21 atoms, 160 k-points, spin-polarised): from 26 s (bands at 1 k-point) to 88 s (bands at 320 k-points) on 16 vCPUs (AMD EPYC), summing to 4.7 min.", "BoltzTraP2, band interpolation and Boltzmann transport (21 atoms, 6 bands, 368 irreducible k-points): 5 s on 4 vCPUs (AMD EPYC).", "Together these used 76 vCPU-minutes."]}}